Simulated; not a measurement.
{"formula": "Cs4OAt2", "space_group": "I4/mmm", "property": "refractive index and optical absorption", "method": {"name": "r²SCAN+rVV10 by independent particles, moved to HSE06's gap, without excitons, local fields, phonons or spin–orbit coupling", "program": "dft", "known_error": "In our tests on 54 crystals with direct gaps over 1.2 eV, it missed the refractive index measured below the gap by 3% on average, while Abbe numbers were about a quarter too high, and absorption near the edge was often only half the measured."}, "notes": ["If p, d or f levels of At form a band edge, spin–orbit coupling mixes them, which can brighten a weak or forbidden transition, though not one that parity forbids, and can shrink the spread between polarisations.", "The onsets share the error of HSE06's gap. In our tests on 150 semiconductors to which it gave 1 to 4 eV, HSE06 missed the measured gap by 0.3 eV on average, and was up to about 1 eV too narrow in ionic ones.", "The remaining notes are on the crystal's structure and ground state.", "Nearly all the compounds of At from which the hull is built are copies of like elements' compounds, so a missing competing phase is likelier than usual.", "Spin–orbit coupling, left out unless a result names it, is strong in At. In our r²SCAN tests it raised four astatides' formation energies by 0.2 eV per At atom, lowered KAtF₄'s by as much, and narrowed the astatides' gaps by up to 0.9 eV."], "caution": "Some of these results are doubtful; see the notes after them.", "structure": {"cell": {"a": 5.85, "c": 19.194}, "sites": [["Cs", "4c", 0, 0.5, 0], ["Cs", "4e", 0, 0, 0.1452], ["O", "2a", 0, 0, 0], ["At", "4e", 0, 0, 0.3554]], "relaxed_in": "r²SCAN+rVV10", "starting_structure": "a guess, made by putting other elements into another crystal's structure, with its cell estimated from like compounds, by learned potentials and a fit to DFT's volumes"}, "values": {"refractive_index_at_long_wavelengths": 1.79, "electronic_permittivity": 3.2, "refractive_index_at_589_nm": 1.84, "refractive_index_at_589_nm_by_polarisation": {"across c": 1.82, "along c": 1.9}, "birefringence_at_long_wavelengths": 0.052, "birefringence_at_589_nm": 0.088, "abbe_number": null, "onset_of_direct_absorption_at_1_per_μm_eV": 3.41, "onset_above_band_gap_eV": 1.67, "onset_of_direct_absorption_at_10_per_μm_eV": 4.94, "direct_absorption_at_589_nm_per_μm": 0.072, "efficiency_of_an_ideal_solar_cell_0.5_μm_thick_by_direct_absorption_percent": 5.8}, "ground_state": {"method": "r²SCAN+rVV10", "program": "dft", "energy_above_hull_meV_per_atom": 39, "magnetic_order": "none"}, "notes_on_the_results": {"notes": ["Every transition is moved up by 0.77 eV, which makes the least direct gap 1.74 eV, as in HSE06. That is also its band gap.", "The transition across r²SCAN+rVV10's least direct gap, at Γ, is weak: its Kane energy 2|p|²/m is 0.03 eV, as a mean over polarisations (0.04 across c and 0.00 along c). That is summed over the 2 transitions within about 0.03 eV of the lowest. The first transition at that point whose mean Kane energy is 1 eV or more lies 2.96 eV higher.", "Direct absorption that is under 1 per μm, but can still matter in a thick piece, begins at the least direct gap of 1.74 eV.", "Some polarisation reaches 1 per μm at 2.57 eV, and at 3.48 eV all of them do, a spread of 0.91 eV. By axis, it is first reached at 3.48 eV across c and 2.57 eV along c.", "Up to 9 eV, the mean ε₂, smoothed by 0.1 eV, has peaks of 0.54 at 3.9 eV and 5.5 at 6.5 eV.", "Light of 589 nm lies above the direct gap, so the index there is the real part of a complex one, which we haven't tested and which can change fast with the wavelength. The mean index rises by 0.0366 from 656 to 486 nm, for an Abbe number of 23.1, which doesn't count, since the crystal absorbs at or near those wavelengths.", "Sunlight (AM1.5G) offers 21.5 mA/cm² above the band gap of 1.74 eV, of which a film 500 nm thick on a mirror, with no reflection at its front, absorbs 4.6. With only the radiative loss of a perfect absorber with that gap, a film's efficiency would be 5.8%.", "The remaining notes are on the crystal's structure and ground state.", "At its size, the gap in r²SCAN+rVV10 is typically 20 to 40% too narrow, by our tests, and can be under half the real one."]}, "run_times": {"this_property": ["HSE06 single point with band energies (7 atoms, 75 k-points, bands at 2 k-points): 43 s on 16 vCPUs (Intel Xeon).", "r²SCAN+rVV10 single point with independent-particle optics, 2 runs (7 atoms, 100 k-points): 58 s (1 k-point for the optics, 14 empty bands) and 6.6 min (54 empty bands, k·p interpolation between the k-points) on 4 vCPUs (Intel Xeon).", "Together these used 42 vCPU-minutes."]}}